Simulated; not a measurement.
{"reaction": "AuCl(SMe2) → AuCl + Me2S", "what": "Loss of SMe2 from chloro(dimethyl sulfide)gold as a neutral molecule, in the gas", "ligands": {"SMe2": "dimethyl sulfide"}, "about": "Each species is calculated as one uncharged molecule in vacuum, in its lowest form found, whatever its form in a real solid, liquid or vapour. Molecules are chosen to fill series, and some have never been made.", "series": ["Loss of SMe2 from MCl(SMe2) as a neutral molecule, in the gas", "Loss of L from AuClL as a neutral molecule, in the gas"], "method": {"program": "The DFT code, in Gaussian basis sets, with all electrons and scalar relativity (X2C).", "structures": "Shapes, conformers and spins were searched with the learned potential OrbMol-v2. The lowest few of each spin were then relaxed in PBE0-D3(BJ), which also gave the harmonic vibrations. That used x2c-TZVPPall on C and H, and the energies' basis on other atoms.", "energies": "Single points on those structures, each with a search for lower electronic states, in x2c-TZVPPall (quadruple zeta from K on) with added diffuse functions, and with no counterpoise correction. Open shells are unrestricted, and so is a singlet where that lowers it. Each species has the spin that is lowest in ωB97M-V, which is the main method. ωB97M(2) is a double hybrid. Its second-order term can fail badly for a partly filled d shell, above all in the first row.", "CCSD(T)": "On restricted Hartree–Fock orbitals, in x2c-TZVPPall, plus MP2's change on going to x2c-QZVPPall with added diffuse functions. Hf to Hg instead have cc-pwCVTZ-PP and cc-pwCVQZ-PP, with core potentials. The valence is correlated, with any shells just under it, and the rest is frozen. It isn't extrapolated to a complete basis.", "thermal_terms": "An ideal gas at 1 bar, of rigid rotors with PBE0-D3(BJ)'s unscaled harmonic vibrations. The entropy of modes under about 100 cm⁻¹ is damped by Grimme's formula. Only one conformer counts, so entropies and free energies of floppy molecules are rough. All the methods share these terms, and the spin–orbit shift.", "charges_and_bond_orders": "Intrinsic charges and spin populations come from the DFT code's own form of intrinsic atomic orbitals, and bond orders are Wiberg–Mayer indices in similar orbitals.", "spin_orbit_coupling": "Its shift is that of self-consistent two-component PBE0, in a triple-zeta basis with spin–orbit core potentials on heavy atoms. A light degenerate radical has its first-order lowering instead, and a free F, Cl or Br atom has its hydride's shift plus that lowering (an atom's from the DFT code's built-in PBE atom)."}, "check_against_measurements": "On 25 measured binding enthalpies of neutral ligands (mostly CO on transition metals, and amines and ethers on group 13), ωB97M-V is off by a mean of 13 kJ/mol (12%), and misses the marks that were set beforehand. Its changes between like molecules are 52% off, and 23 of the 27 clear ones have the right sign. The other methods' mean errors are PBE0-D3(BJ) 14% (a miss), r²SCAN-D4 17% (a miss), ωB97M(2) 27% (a miss), CCSD(T) 9.9% on 18. CCSD(T)'s leaves out 2 cases with a free Cu atom or opposed spins, withheld by a rule made after this check showed that such values can be far off.", "check_of_the_search": "Of 139 random reactions that were searched again, with 2.5 times the effort and other random starts, 0 of 263 species and 2 of 32 saddles came out over 4 kJ/mol lower. The largest fall in a barrier was 41 kJ/mol (13%). The reaction enthalpies moved by a mean of 0.1 kJ/mol (0.04%). That leaves out 1 whose repeat hadn't ended.", "products_less_reactants": {"enthalpy_at_298_K_kJ_per_mol": {"ωB97M-V": 201.7, "PBE0-D3(BJ)": 216.5, "r²SCAN-D4": 230.5, "ωB97M(2)": 217.2, "CCSD(T)": 213.0}, "agreement": "The 5 values agree on its sign. They span 29 kJ/mol, or 14% of ωB97M-V's.", "its_parts_kJ_per_mol": {"ωB97M-V electronic energy": 204.4, "spin–orbit shift": 3.0, "PBE0-D3(BJ) zero-point energy": -6.3, "heating to 298 K": 0.7}, "PBE0-D3(BJ)_entropy_at_298_K_J_per_mol_K": 150, "ωB97M-V_Gibbs_energy_at_1_bar_kJ_per_mol": {"298 K": 157, "500 K": 126, "700 K": 95}, "D3(BJ)_dispersion's_part_of_PBE0's_value_kJ_per_mol": 11.2}, "the_broken_bond_in_PBE0-D3(BJ)": {"ligand": "SMe2", "distances_Å": {"Au–S": 2.254}, "bond_order": 0.49, "relaxed_force_constant_N_per_m": 188, "ligand's_intrinsic_charge_e": 0.29, "ligand's_Bader_charge_e": 0.3, "electronic_energy_to_part_the_unrelaxed_fragments_kJ_per_mol": 222, "their_relaxation_afterwards_kJ_per_mol": {"the rest": -1, "the ligand": -1}}, "ceilings_on_the_rate": {"method": "A rough ceiling, as no path was searched: the equilibrium constant, times the rate at which the two products would rejoin if every collision of hard spheres 5 Å across did so, and at most kT/h. A barrier to rejoining, a change of spin or the need to line up makes the real rate lower, perhaps by powers of ten. It's the forward rate alone, in the high-pressure limit, so a small molecule at a reactor's pressure can be far slower, and a surface far faster. The rates aren't checked against measurements, and an error of 10 kJ/mol changes one 8-fold at 300 °C. The methods share their entropies, whose error can be tenfold too, and isn't in the spread.", "200 °C": {"log10_of_the_rate_per_s": {"ωB97M-V": -4.6, "PBE0-D3(BJ)": -6.2, "r²SCAN-D4": -7.8, "ωB97M(2)": -6.3, "CCSD(T)": -5.9}, "spread_across_methods_in_powers_of_ten": 3.2, "in_ωB97M-V": {"set_by": "the products' parting", "ΔH_kJ_per_mol": 200, "log10_of_the_prefactor_of_exp(−ΔH/RT)_per_s": 17.5}}, "300 °C": {"log10_of_the_rate_per_s": {"ωB97M-V": -0.7, "PBE0-D3(BJ)": -2.1, "r²SCAN-D4": -3.4, "ωB97M(2)": -2.2, "CCSD(T)": -1.8}, "spread_across_methods_in_powers_of_ten": 2.6, "in_ωB97M-V": {"set_by": "the products' parting", "ΔH_kJ_per_mol": 199, "log10_of_the_prefactor_of_exp(−ΔH/RT)_per_s": 17.4}}, "400 °C": {"log10_of_the_rate_per_s": {"ωB97M-V": 2.0, "PBE0-D3(BJ)": 0.8, "r²SCAN-D4": -0.3, "ωB97M(2)": 0.8, "CCSD(T)": 1.1}, "spread_across_methods_in_powers_of_ten": 2.2, "in_ωB97M-V": {"set_by": "the products' parting", "ΔH_kJ_per_mol": 198, "log10_of_the_prefactor_of_exp(−ΔH/RT)_per_s": 17.3}}}, "species": [{"species": "AuCl(SMe2)", "name": "chloro(dimethyl sulfide)gold", "formula": "C2H6AuClS", "spin": "singlet", "starts_relaxed": {"by the learned potential": 40, "by DFT, until clearly higher": 1}, "in_PBE0-D3(BJ)": {"bonds_to_the_centre": [{"ligand": "Cl", "count": 1, "distances_Å": {"Au–Cl": 2.241}, "bond_order": 0.56, "relaxed_force_constant_N_per_m": 241, "ligand's_intrinsic_charge_e": -0.59}, {"ligand": "SMe2", "count": 1, "distances_Å": {"Au–S": 2.254}, "bond_order": 0.49, "relaxed_force_constant_N_per_m": 188, "ligand's_intrinsic_charge_e": 0.29}], "angles_degrees": {"Cl–Au–S": [179]}, "centre's_charge_e": {"intrinsic": 0.3, "Bader": 0.21}, "dipole_moment_D": 8.33, "highest_filled_level_eV": -7.05, "orbital_gap_eV": 6.21, "zero_point_energy_kJ_per_mol": 207.4, "entropy_at_298_K_J_per_mol_K": 385, "strongest_harmonic_infrared_bands_[cm⁻¹,km/mol]": [[372, 26], [999, 23], [1051, 22], [1462, 27], [3067, 16]], "atoms_Å": "Au 0.000 0.000 0.000; Cl 1.051 -0.884 -1.771; C -0.489 0.040 3.231; S -1.055 0.920 1.766; C -2.760 0.344 1.704; H 0.567 0.271 3.354; H -1.047 0.403 4.094; H -0.617 -1.033 3.110; H -2.798 -0.741 1.641; H -3.281 0.700 2.592; H -3.212 0.778 0.814"}}, {"species": "AuCl", "name": "gold monochloride", "formula": "AuCl", "spin": "singlet", "spins_tried": ["singlet", "triplet"], "starts_relaxed": {"by the learned potential": 14, "by DFT, until clearly higher": 2}, "in_PBE0-D3(BJ)": {"bonds_to_the_centre": [{"ligand": "Cl", "count": 1, "distances_Å": {"Au–Cl": 2.212}, "bond_order": 0.87, "relaxed_force_constant_N_per_m": 243, "ligand's_intrinsic_charge_e": -0.42}], "centre's_charge_e": {"intrinsic": 0.42, "Bader": 0.36}, "dipole_moment_D": 3.75, "highest_filled_level_eV": -8.01, "orbital_gap_eV": 4.24, "zero_point_energy_kJ_per_mol": 2.2, "entropy_at_298_K_J_per_mol_K": 252, "strongest_harmonic_infrared_bands_[cm⁻¹,km/mol]": [[371, 10]], "atoms_Å": "Au 0.000 0.000 0.000; Cl 0.393 0.899 1.983"}}, {"species": "Me2S", "name": "dimethyl sulfide", "formula": "C2H6S", "smiles": "CSC", "spin": "singlet"}], "run_times": ["search over shapes, conformers and spins, with the learned potential OrbMol-v2, 3 runs (2 to 11 atoms): 10 to 46 s each on 4 vCPUs (AMD EPYC).", "PBE0-D3(BJ) relaxations and vibrations, in the DFT code (11 atoms): 201 s on 8 vCPUs (AMD EPYC).", "single points in four functionals, with PBE0's charges and bond orders, in the DFT code (11 atoms): 92 s on 8 vCPUs (AMD EPYC).", "PBE0-D3(BJ) relaxations and vibrations, in the DFT code, 2 runs (2 to 9 atoms): 12 to 69 s each on 4 vCPUs (AMD EPYC).", "single points in four functionals, with PBE0's charges and bond orders, in the DFT code, 2 runs (2 to 9 atoms): 29 to 54 s each on 4 vCPUs (AMD EPYC).", "PBE0 single points without and with spin–orbit coupling, in the DFT code, 3 runs (2 to 11 atoms): 4 to 13 s each on 4 vCPUs (AMD EPYC).", "CCSD(T) in a triple-zeta basis, and MP2 in a quadruple-zeta one, in the DFT code (11 atoms): 89 s on 16 vCPUs (AMD EPYC).", "CCSD(T) in a triple-zeta basis, and MP2 in a quadruple-zeta one, in the DFT code, 2 runs (2 to 9 atoms): 7 to 10 s each on 8 vCPUs (AMD EPYC).", "PBE0-D3(BJ) single points of the two unrelaxed fragments, in the DFT code (2 atoms): 11 s on 4 vCPUs (AMD EPYC)."]}